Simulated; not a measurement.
{"formula": "Ba2CaGa2As4", "space_group": "C2/m", "property": "Seebeck coefficient against doping and temperature", "of": {"carriers": "electrons"}, "method": {"name": "Boltzmann equation at a constant relaxation time, on HSE06's bands with spin–orbit coupling, as our own script fitted them to its levels and r²SCAN's", "program": "The DFT code and BoltzTraP2 26.3.1", "known_error": "In our tests on 16 doped crystals with gaps under 1 eV in r²SCAN, it missed 66 measured coefficients by 20 μV/K in the median, and nine in ten by under 70."}, "notes": ["BoltzTraP2 interpolated the bands from 518 k-points that symmetry leaves distinct, and misses further points near the edges by about 1 meV.", "The undoped values hang on the gap, and the coefficient above all on the assumption that electrons and holes have the same relaxation time. At 300 K they hold only for a perfect crystal, since a real one's defects can outnumber so few carriers. At 300 K the coefficient can be tens of μV/K off, since the sums count no state over 18 kT from the Fermi level.", "Each mass is that of one parabolic band with as many electrons and the same conductivity or Seebeck coefficient. Those are of the electrons alone, and count the undoped crystal's own among them.", "While one sign of carrier conducts, the coefficient depends on how the relaxation time changes with energy, and not on its length. The second set of values has scattering in proportion to the density of states, which in doped crystals missed measurements by more, nearly always falling short, and sometimes had the wrong sign.", "Doping only moves the Fermi level in the static crystal's bands, which is crude at 10²¹ per cm³. Phonon drag and polarons are left out, and whether the crystal can be so doped or so heated isn't calculated."], "caution": "Some of these results are doubtful; see the notes after them.", "structure": {"cell": {"a": 15.885, "b": 4.15, "c": 7.72, "beta": 109.42}, "sites": [["Ba", "4i", 0.1259, 0, 0.5521], ["Ca", "2a", 0, 0, 0], ["Ga", "4i", 0.3338, 0, 0.023], ["As", "4i", 0.2106, 0, 0.1816], ["As", "4i", 0.4784, 0, 0.255]], "relaxed_in": "r²SCAN+rVV10", "starting_structure": "a calculated one from the Alexandria database"}, "values": {"net_doping_per_cm3": [1e+18, 1e+19, 1e+20, 1e+21], "seebeck_coefficient_microvolt_per_K": {"300 K": [-422, -236, -108, -11], "600 K": [-428, -348, -175, -23], "900 K": [-177, -300, -212, -35]}, "seebeck_coefficient_with_scattering_by_density_of_states_microvolt_per_K": {"300 K": [-346, -156, -43, -22], "600 K": [-417, -261, -110, -35], "900 K": [-300, -296, -164, -44]}, "seebeck_coefficient_by_axis_microvolt_per_K": {"best conducting": {"300 K": [-426, -240, -114, -12], "600 K": [-509, -358, -182, -25], "900 K": [-349, -364, -220, -37]}, "second": {"300 K": [-398, -207, -63, 28], "600 K": [-104, -289, -117, 36], "900 K": [351, 63, -148, 21]}, "third": {"300 K": [-448, -258, -105, 26], "600 K": [-200, -328, -150, 31], "900 K": [-151, -157, -160, 7]}}, "conductivity_over_relaxation_time_1e18_per_ohm_m_s": {"300 K": [0.1, 1.0, 8.8, 58], "600 K": [0.12, 0.89, 8.2, 56], "900 K": [0.7, 1.1, 7.7, 54]}, "conductivity_over_relaxation_time_by_axis_1e18_per_ohm_m_s": {"best conducting": {"300 K": [0.25, 2.4, 22, 170], "600 K": [0.28, 2.2, 21, 160], "900 K": [1.5, 2.7, 20, 160]}, "second": {"300 K": [0.052, 0.5, 3.0, 4.2], "600 K": [0.053, 0.31, 2.2, 4.2], "900 K": [0.48, 0.4, 1.7, 4.1]}, "third": {"300 K": [0.013, 0.14, 1.4, 2.5], "600 K": [0.024, 0.13, 1.1, 2.5], "900 K": [0.14, 0.21, 0.94, 2.5]}}, "undoped_seebeck_coefficient_microvolt_per_K": {"300 K": -405, "600 K": -212, "900 K": -151}, "undoped_seebeck_coefficient_with_scattering_by_density_of_states_microvolt_per_K": {"300 K": -811, "600 K": -414, "900 K": -296}, "undoped_seebeck_coefficient_by_axis_microvolt_per_K": {"best conducting": {"300 K": -881, "600 K": -480, "900 K": -341}, "second": {"300 K": 493, "600 K": 415, "900 K": 370}, "third": {"300 K": -266, "600 K": -196, "900 K": -135}}, "undoped_conductivity_over_relaxation_time_1e18_per_ohm_m_s": {"300 K": 0.00015, "600 K": 0.069, "900 K": 0.68}, "undoped_conductivity_over_relaxation_time_by_axis_1e18_per_ohm_m_s": {"best conducting": {"300 K": 0.00028, "600 K": 0.14, "900 K": 1.4}, "second": {"300 K": 0.00014, "600 K": 0.057, "900 K": 0.5}, "third": {"300 K": 4e-05, "600 K": 0.016, "900 K": 0.14}}, "undoped_carriers_of_each_sign_per_cm3": {"300 K": 1100000000000000.0, "600 K": 5.5e+17, "900 K": 5.9e+18}, "fermi_level_above_the_conduction_band_bottom_eV": {"300 K": [-0.06, 0.01, 0.11, 0.42], "600 K": [-0.18, -0.06, 0.08, 0.42], "900 K": [-0.2, -0.14, 0.04, 0.43]}, "conductivity_mass_in_electron_masses": {"300 K": [0.27, 0.28, 0.32, 0.49], "600 K": [0.31, 0.32, 0.34, 0.5], "900 K": [0.35, 0.35, 0.37, 0.52]}, "seebeck_mass_in_electron_masses": {"300 K": [0.57, 0.6, 0.85, 0.36], "600 K": [0.75, 0.76, 0.83, 0.38], "900 K": [0.77, 0.77, 0.77, 0.39]}, "highest_power_factor_over_relaxation_time_1e10_W_per_m_K2_s": {"300 K": 10, "600 K": 26, "900 K": 37}, "doping_at_that_power_factor_per_cm3": {"300 K": 1e+20, "600 K": 2e+20, "900 K": 2e+20}, "seebeck_coefficient_at_that_power_factor_microvolt_per_K": {"300 K": -96, "600 K": -146, "900 K": -165}, "with_a_coefficient_of_at_least_100_microvolt_per_K": {"highest_power_factor_over_relaxation_time_1e10_W_per_m_K2_s": {"300 K": 10}, "doping_at_that_power_factor_per_cm3": {"300 K": 1e+20}, "seebeck_coefficient_at_that_power_factor_microvolt_per_K": {"300 K": -101}}, "gap_of_these_bands_eV": 0.52}, "ground_state": {"method": "r²SCAN+rVV10", "program": "dft", "energy_above_hull_meV_per_atom": 6, "magnetic_order": "none"}, "notes_on_the_results": {"notes": ["The bands are r²SCAN's, corrected by a fit to HSE06's own levels at 38 k-points. Near the edges the fit misses a point that is left out of it by about 3 meV, on average.", "The bands have a gap of 0.52 eV, against a gap of 0.21 eV in r²SCAN with spin–orbit coupling. HSE06 was made self-consistent on a thin k-mesh, which can widen a narrow gap by about 0.05 eV.", "Within 0.3 eV of their bottom, the conduction bands have minima at the zone-boundary point k = (1, 0, −0.5) (one valley) and at the zone-boundary point k = (1, 0, 0) (one valley, 0.07 eV higher). Here k is in the reciprocal axes of the conventional cell. Valleys with a barrier of under 15 meV between them count as one.", "The undoped crystal's own electrons and holes change the coefficient by 10 μV/K or more up to 10¹⁸ per cm³ at 600 K and up to 10¹⁹ at 900 K, and the second set's often at heavier doping and lower temperature too. Those values hang on the gap, and on giving electrons and holes the same relaxation time.", "The values without an axis are for grains of all orientations side by side. In so low a symmetry the axes are the conductivity's principal ones, which are found anew at each doping and temperature. It can conduct under 5% as well along the second and along the third as it does at best, so the coefficient there is of little use, and a few carriers of the other sign can set it.", "The highest power factor is sought among the dopings of 10¹⁷ to 10²¹ per cm³ that give the coefficient the carriers' own sign, and leave the Fermi level within 0.5 eV of the gap. At 300 K its coefficient is under 100 μV/K in size, so the carriers' own conduction of heat would leave a poor thermoelectric.", "The remaining notes are on the crystal's structure and ground state.", "In r²SCAN+rVV10, a gap as narrow as this crystal's is often half the real one, or less."]}, "run_times": {"this_property": ["r²SCAN single point, 2 runs (9 atoms): 9 s (48 k-points) and 14 s (160 k-points) on 4 vCPUs (AMD EPYC).", "r²SCAN single point with band energies (9 atoms, 96 k-points, bands at 178 k-points): 12 s on 16 vCPUs (AMD EPYC).", "r²SCAN single point with band energies, 2 runs (9 atoms, 96 k-points): 16 s (bands at 15 k-points) and 18 s (bands at 41 k-points) on 4 vCPUs (AMD EPYC).", "r²SCAN+SOC single point with band energies, 9 runs (9 atoms, 80 k-points): from 6 s (bands at 7 k-points) to 43 s (bands at 85 k-points) on 16 vCPUs, summing to 3.6 min.", "Gaussian-process model of a hybrid's correction to the bands, 3 runs: 1 s each on 4 vCPUs (AMD EPYC), summing to 3 s.", "HSE06+SOC single point with band energies, 2 runs (9 atoms, 16 k-points, light settings): 67 s (bands at 18 k-points) and 2.2 min (bands at 13 k-points) on 16 vCPUs.", "BoltzTraP2, band interpolation and Boltzmann transport (9 atoms, 7 bands, 518 irreducible k-points): 16 s on 4 vCPUs (AMD EPYC).", "BoltzTraP2, band interpolation and search for valleys (9 atoms, 7 bands, 518 irreducible k-points): 13 s on 4 vCPUs (AMD EPYC).", "Together these used 2.0 vCPU-hours."]}}